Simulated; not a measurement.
{"formula": "Ca2LaMoO6", "space_group": "P-1", "property": "altermagnetism and spin splitting", "method": {"name": "r²SCAN+U (U = 2.7 eV on Mo)", "program": "dft", "known_error": "Its classing of a given order agreed with a second analysis for all 137 antiferromagnets in our tests, so it is as sure as the calculated order and structure."}, "notes": ["These values belong to the calculated collinear order, which may well not be the real one, and another order would have others.", "In the calculated order, spins are opposed in half of the Mo–Mo pairs at 5.60 Å and in all at 5.65 Å. The real crystal's pattern can be another.", "The remaining notes are on the crystal's structure and ground state.", "The gap in r²SCAN+U may be too narrow, but a U on Mo or W can also open a gap in a crystal that is really a metal.", "r²SCAN+U can choose the wrong magnetic order, or give one to a crystal that really has none.", "A U can give moments to a compound with one d electron that really has none, as it does the metal SrVO₃, and VO₂, whose ions really pair."], "structure": {"cell": {"a": 5.597, "b": 5.608, "c": 6.354, "alpha": 90.33, "beta": 115.72, "gamma": 119.41}, "sites": [["Ca", "2i", 0.4031, 0.1967, 0.6074], ["La", "1a", 0, 0, 0], ["Mo", "1g", 0, 0.5, 0.5], ["O", "2i", 0.0684, 0.2339, 0.6974], ["O", "2i", 0.1265, 0.3834, 0.3039], ["O", "2i", 0.4603, 0.8278, 0.7032]], "relaxed_in": "r²SCAN+U (U = 2.7 eV on Mo)", "starting_structure": "a calculated one from the Alexandria database"}, "values": {"is_altermagnet": false, "largest_spin_moment_within_a_sphere_μB": 0.53}, "ground_state": {"method": "r²SCAN+U", "program": "dft", "energy_above_hull_meV_per_atom": 96, "magnetic_order": "antiferromagnetic"}, "notes_on_the_results": {"notes": ["It isn't an altermagnet, since a translation takes one spin's atoms to the other's, which makes the two spins' bands the same at every k-point. None of the orders that were searched is one."]}}